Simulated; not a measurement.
{"formula": "Ni9AlSi2", "space_group": "P4/mmm", "property": "Bader charges", "method": {"name": "r²SCAN, with Bader's analysis of the density", "program": "our DFT code", "known_error": "In our tests on over 100 crystals, our DFT code's and VASP's mean charges of an element differed by 0.01 e in the median, and by about 0.3 e at most, in perchlorates, where our DFT code's match a calculation with all the electrons."}, "notes": ["Sites are numbered by element in the order of the structure's list, and are given only where an element's atoms differ by 0.05 e or more.", "A Bader charge is not an oxidation state: in a salt it's usually smaller, and in an alloy it also counts how the atoms share the space.", "Our own script averages the atoms' charges, and gives any maximum of the density on a bond between two like atoms of a non-metal or metalloid to those atoms.", "Electrons between the atoms, as in an electride, count as an atom's unless the density has a maximum there."], "caution": "The crystal's structure or ground state is in some doubt; see the notes after the results.", "values": {"mean_charges_e": {"Ni": -0.33, "Al": 2.06, "Si": 0.46}, "charges_of_unlike_sites_e": {"Ni1": -0.74, "Ni2": -0.15, "Ni3": -0.14, "Ni4": -0.41}, "mean_basin_volumes_Å3": {"Ni": 11.2, "Al": 4.9, "Si": 10.7}}, "structure": {"cell": {"a": 3.485, "c": 10.455}, "sites": [["Ni", "1a", 0, 0, 0], ["Ni", "2e", 0, 0.5, 0.5], ["Ni", "2g", 0, 0, 0.3364], ["Ni", "4i", 0, 0.5, 0.172], ["Al", "1c", 0.5, 0.5, 0], ["Si", "2h", 0.5, 0.5, 0.3332]], "relaxed_in": "r²SCAN", "starting_structure": "a calculated one from the Alexandria database"}, "ground_state": {"method": "r²SCAN", "program": "our DFT code", "energy_above_hull_meV_per_atom": 1, "magnetic_order": "ferromagnetic", "kind_of_order_is_decided_in_this_method": false}, "notes_on_the_results": {"notes": ["The remaining notes are on the crystal's structure and ground state.", "The magnetic order is undecided, since the lowest states are too close to rank with confidence. DFT often gives a metal weak moments that the real one lacks, so this one's may not be real."]}, "run_times": {"this_property": ["Our DFT code, r²SCAN single point with Bader charges (12 atoms, 784 k-points, spin-polarised): 48 s on 16 vCPUs (AMD EPYC)."]}}